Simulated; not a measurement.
{"series": "Crystals in Immm with 2 Pt and 1 X in the primitive cell: Hall coefficients", "what_changes": "the element X, and at times its site or the structure's type", "about": "These values are gathered from the members' own records, and the series may have further members that aren't given here. A pair of members is compared in the methods that have both. The methods disagree on it if two put it in opposite orders, each by more than any stated margin, and it's otherwise too close to tell if one is within that margin. Signs are counted likewise. A percentage is null where the mean size is within the margin. Agreement between methods doesn't show that they're right.", "quantities": [{"quantity": "the mean weak-field Hall coefficient at 295 K, for equal mean free paths, in 1e-10 m³/C", "methods_and_checks": ["Plane-wave PAW DFT, on perfect crystals at zero pressure, some of which may really be disordered, or stable only at another pressure or temperature. The main method is r²SCAN. Every method takes the main one's 0 K lattice. The transport is semiclassical, and the scattering isn't calculated: all states are assumed to have equal paths. The mean is a third of the Hall tensor's trace, and is negative for electrons. Our Hall coefficients missed their lab check, which was fixed beforehand for equal paths. In 15 nonmagnetic compounds at room temperature, two of them silicides and none an aluminide, the main method's differed from the measured ones by a median 59%, with one sign wrong, and 5 of 14 elements' signs were wrong too. For equal times the compounds' differed by 57%, with no sign wrong. With the phonons' own scattering they differed by 39%, with no sign wrong, in the 14 that gave a value. Most of the measurements are of films or were read off figures, and three doubtful ones were left out. Other studies of three of our worst misses, which we looked for only afterwards, differ from those used by up to tenfold and lie nearer to ours, so these figures may overstate our errors up to twofold."], "members": [{"member": "MoPt2 (Immm)", "note": "In HSE06 the program warned of a possible lower state, with a gap or unpaired spins, though true metals can get that warning too. None was searched for. Its lattice has imaginary harmonic phonons at 295 K in r²SCAN and RPBE, of up to 11i meV. Whether the real crystal keeps this structure wasn't calculated. In r²SCAN its ρλ differs 3-fold between directions, so a polycrystal's Hall coefficient can lie far from this mean.", "r²SCAN": 1.05, "PBEsol": 1.15, "LAK": 0.961, "HSE06": 0.938, "r²SCAN with spin–orbit coupling": 1.14}, {"member": "WPt2 (Immm)", "note": "In HSE06 the program warned of a possible lower state, with a gap or unpaired spins, though true metals can get that warning too. None was searched for. In r²SCAN its ρλ differs 3.8-fold between directions, so a polycrystal's Hall coefficient can lie far from this mean.", "r²SCAN": 1.36, "PBEsol": 1.52, "LAK": 1.26, "HSE06": 1.24, "r²SCAN with spin–orbit coupling": 1.54}], "agreement": {"margin": 0.05, "all methods": {"on_each_member's_sign": {"agree": 2, "disagree": 0}, "on_each_pair's_order": {"agree": 1, "disagree": 0}}, "PBEsol against r²SCAN": {"on_each_member's_sign": {"agree": 2, "disagree": 0}, "on_each_pair's_order": {"agree": 1, "disagree": 0}, "mean_difference": 0.13, "mean_absolute_difference_as_percent_of_the_mean_size": 10.8, "mean_absolute_difference_in_changes_between_members_as_percent_of_their_mean_size": 19.4}, "LAK against r²SCAN": {"on_each_member's_sign": {"agree": 2, "disagree": 0}, "on_each_pair's_order": {"agree": 1, "disagree": 0}, "mean_difference": -0.0945, "mean_absolute_difference_as_percent_of_the_mean_size": 7.8, "mean_absolute_difference_in_changes_between_members_as_percent_of_their_mean_size": 3.5}, "HSE06 against r²SCAN": {"on_each_member's_sign": {"agree": 2, "disagree": 0}, "on_each_pair's_order": {"agree": 1, "disagree": 0}, "mean_difference": -0.116, "mean_absolute_difference_as_percent_of_the_mean_size": 9.6, "mean_absolute_difference_in_changes_between_members_as_percent_of_their_mean_size": 2.6}, "r²SCAN with spin–orbit coupling against r²SCAN": {"on_each_member's_sign": {"agree": 2, "disagree": 0}, "on_each_pair's_order": {"agree": 1, "disagree": 0}, "mean_difference": 0.135, "mean_absolute_difference_as_percent_of_the_mean_size": 11.2, "mean_absolute_difference_in_changes_between_members_as_percent_of_their_mean_size": 29.0}}}, {"quantity": "the mean weak-field Hall coefficient at 295 K, for equal relaxation times, in 1e-10 m³/C", "methods_and_checks": ["Plane-wave PAW DFT, on perfect crystals at zero pressure, some of which may really be disordered, or stable only at another pressure or temperature. The main method is r²SCAN. Every method takes the main one's 0 K lattice. The transport is semiclassical, and the scattering isn't calculated: all states are assumed to have equal times. The mean is a third of the Hall tensor's trace, and is negative for electrons. Our Hall coefficients missed their lab check, which was fixed beforehand for equal paths. In 15 nonmagnetic compounds at room temperature, two of them silicides and none an aluminide, the main method's differed from the measured ones by a median 59%, with one sign wrong, and 5 of 14 elements' signs were wrong too. For equal times the compounds' differed by 57%, with no sign wrong. With the phonons' own scattering they differed by 39%, with no sign wrong, in the 14 that gave a value. Most of the measurements are of films or were read off figures, and three doubtful ones were left out. Other studies of three of our worst misses, which we looked for only afterwards, differ from those used by up to tenfold and lie nearer to ours, so these figures may overstate our errors up to twofold."], "members": [{"member": "MoPt2 (Immm)", "note": "In HSE06 the program warned of a possible lower state, with a gap or unpaired spins, though true metals can get that warning too. None was searched for. Its lattice has imaginary harmonic phonons at 295 K in r²SCAN and RPBE, of up to 11i meV. Whether the real crystal keeps this structure wasn't calculated. In r²SCAN its ρλ differs 3-fold between directions, so a polycrystal's Hall coefficient can lie far from this mean.", "r²SCAN": 2.26, "PBEsol": 2.3, "LAK": 2.25, "HSE06": 2.19, "r²SCAN with spin–orbit coupling": 1.89}, {"member": "WPt2 (Immm)", "note": "In HSE06 the program warned of a possible lower state, with a gap or unpaired spins, though true metals can get that warning too. None was searched for. In r²SCAN its ρλ differs 3.8-fold between directions, so a polycrystal's Hall coefficient can lie far from this mean.", "r²SCAN": 2.53, "PBEsol": 2.56, "LAK": 2.59, "HSE06": 2.48, "r²SCAN with spin–orbit coupling": 2.44}], "agreement": {"margin": 0.05, "all methods": {"on_each_member's_sign": {"agree": 2, "disagree": 0}, "on_each_pair's_order": {"agree": 1, "disagree": 0}}, "PBEsol against r²SCAN": {"on_each_member's_sign": {"agree": 2, "disagree": 0}, "on_each_pair's_order": {"agree": 1, "disagree": 0}, "mean_difference": 0.035, "mean_absolute_difference_as_percent_of_the_mean_size": 1.5, "mean_absolute_difference_in_changes_between_members_as_percent_of_their_mean_size": 3.7}, "LAK against r²SCAN": {"on_each_member's_sign": {"agree": 2, "disagree": 0}, "on_each_pair's_order": {"agree": 1, "disagree": 0}, "mean_difference": 0.025, "mean_absolute_difference_as_percent_of_the_mean_size": 1.5, "mean_absolute_difference_in_changes_between_members_as_percent_of_their_mean_size": 25.9}, "HSE06 against r²SCAN": {"on_each_member's_sign": {"agree": 2, "disagree": 0}, "on_each_pair's_order": {"agree": 1, "disagree": 0}, "mean_difference": -0.06, "mean_absolute_difference_as_percent_of_the_mean_size": 2.5, "mean_absolute_difference_in_changes_between_members_as_percent_of_their_mean_size": 7.4}, "r²SCAN with spin–orbit coupling against r²SCAN": {"on_each_member's_sign": {"agree": 2, "disagree": 0}, "on_each_pair's_order": {"agree": 1, "disagree": 0}, "mean_difference": -0.23, "mean_absolute_difference_as_percent_of_the_mean_size": 9.6, "mean_absolute_difference_in_changes_between_members_as_percent_of_their_mean_size": 103.7}}}, {"quantity": "the mean weak-field Hall coefficient at 295 K, for the phonons' own scattering, in 1e-10 m³/C", "methods_and_checks": ["Plane-wave PAW DFT, on perfect crystals at zero pressure, some of which may really be disordered, or stable only at another pressure or temperature. The main method is r²SCAN. The linearised Boltzmann equation was solved at 295 K, at each functional's own 0 K lattice and without spin–orbit coupling, with harmonic phonons and their couplings from density-functional perturbation theory. It leaves out thermal expansion, anharmonicity, defects and all other scattering. The mean is a third of the Hall tensor's trace, and is negative for electrons. Our Hall coefficients missed their lab check, which was fixed beforehand for equal paths. In 15 nonmagnetic compounds at room temperature, two of them silicides and none an aluminide, the main method's differed from the measured ones by a median 59%, with one sign wrong, and 5 of 14 elements' signs were wrong too. For equal times the compounds' differed by 57%, with no sign wrong. With the phonons' own scattering they differed by 39%, with no sign wrong, in the 14 that gave a value. Most of the measurements are of films or were read off figures, and three doubtful ones were left out. Other studies of three of our worst misses, which we looked for only afterwards, differ from those used by up to tenfold and lie nearer to ours, so these figures may overstate our errors up to twofold."], "members": [{"member": "MoPt2 (Immm)", "note": "In HSE06 the program warned of a possible lower state, with a gap or unpaired spins, though true metals can get that warning too. None was searched for. Its lattice has imaginary harmonic phonons at 295 K in r²SCAN and RPBE, of up to 11i meV. Whether the real crystal keeps this structure wasn't calculated. In r²SCAN its ρλ differs 3-fold between directions, so a polycrystal's Hall coefficient can lie far from this mean. There's no value in r²SCAN and RPBE.", "PBEsol": 2.92}, {"member": "WPt2 (Immm)", "note": "In HSE06 the program warned of a possible lower state, with a gap or unpaired spins, though true metals can get that warning too. None was searched for. In r²SCAN its ρλ differs 3.8-fold between directions, so a polycrystal's Hall coefficient can lie far from this mean.", "r²SCAN": 3.43, "PBEsol": 3.02, "RPBE": 3.41}]}, {"quantity": "the transverse magnetoresistance at 295 K, in 10 T and for a path of 10 nm, in %", "methods_and_checks": ["Plane-wave PAW DFT, on perfect crystals at zero pressure, some of which may really be disordered, or stable only at another pressure or temperature. The main method is r²SCAN. Every method takes the main one's 0 K lattice. The transport is semiclassical, and the scattering isn't calculated: all states are assumed to have equal paths. It's a mean over three axes at right angles, and has no lab check."], "members": [{"member": "MoPt2 (Immm)", "note": "In HSE06 the program warned of a possible lower state, with a gap or unpaired spins, though true metals can get that warning too. None was searched for. Its lattice has imaginary harmonic phonons at 295 K in r²SCAN and RPBE, of up to 11i meV. Whether the real crystal keeps this structure wasn't calculated.", "r²SCAN": 0.81, "PBEsol": 0.87, "LAK": 0.76, "HSE06": 0.65, "r²SCAN with spin–orbit coupling": 0.59}, {"member": "WPt2 (Immm)", "note": "In HSE06 the program warned of a possible lower state, with a gap or unpaired spins, though true metals can get that warning too. None was searched for.", "r²SCAN": 0.61, "PBEsol": 0.62, "LAK": 0.6, "HSE06": 0.63, "r²SCAN with spin–orbit coupling": 0.5}], "agreement": {"margin": 0.01, "all methods": {"on_each_member's_sign": {"agree": 2, "disagree": 0}, "on_each_pair's_order": {"agree": 1, "disagree": 0}}, "PBEsol against r²SCAN": {"on_each_member's_sign": {"agree": 2, "disagree": 0}, "on_each_pair's_order": {"agree": 1, "disagree": 0}, "mean_difference": 0.035, "mean_absolute_difference_as_percent_of_the_mean_size": 4.9, "mean_absolute_difference_in_changes_between_members_as_percent_of_their_mean_size": 25.0}, "LAK against r²SCAN": {"on_each_member's_sign": {"agree": 2, "disagree": 0}, "on_each_pair's_order": {"agree": 1, "disagree": 0}, "mean_difference": -0.03, "mean_absolute_difference_as_percent_of_the_mean_size": 4.2, "mean_absolute_difference_in_changes_between_members_as_percent_of_their_mean_size": 20.0}, "HSE06 against r²SCAN": {"on_each_member's_sign": {"agree": 2, "disagree": 0}, "on_each_pair's_order": {"agree": 1, "disagree": 0}, "mean_difference": -0.07, "mean_absolute_difference_as_percent_of_the_mean_size": 12.7, "mean_absolute_difference_in_changes_between_members_as_percent_of_their_mean_size": 90.0}, "r²SCAN with spin–orbit coupling against r²SCAN": {"on_each_member's_sign": {"agree": 2, "disagree": 0}, "on_each_pair's_order": {"agree": 1, "disagree": 0}, "mean_difference": -0.165, "mean_absolute_difference_as_percent_of_the_mean_size": 23.2, "mean_absolute_difference_in_changes_between_members_as_percent_of_their_mean_size": 55.0}}}]}